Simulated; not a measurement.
{"formula": "TaCoAu", "space_group": "I4mm", "property": "electric field gradients and quadrupole couplings", "method": {"name": "r²SCAN", "program": "dft", "known_error": "These runs use the DFT code's usual PAW data, as the ground state did."}, "notes": ["The gradients are for atoms at rest. Vzz is the tensor's principal value of largest size. A coupling is the size of eQVzz/h, for the isotope's tabulated quadrupole moment Q (Stone, IAEA, INDC(NDS)-0833, 2021).", "Spin–orbit coupling is left out, which can move the gradients at and beside Ta and Au. In our tests it moved some heavy elements' by next to nothing, and Bi's in Bi₂Se₃ by over half.", "The gradients are those of the magnetic state, whose order, uneven filling of the orbitals or slight distortion can give a site a gradient or an asymmetry that the structure's symmetry forbids. Where it makes a site's atoms differ, the largest is given. An NQR line leaves out the hyperfine field of that order, which would split it.", "The remaining notes are on the crystal's structure and ground state.", "r²SCAN puts the magnetic metals Cr, Fe and Co too low in energy beside many of their compounds, so one that has been made can seem unstable, most of all where that element is among its competing phases.", "r²SCAN can give a metal moments that are too large, or that the real one lacks, and can choose the wrong order."], "caution": "Some of these results are doubtful; see the notes after them.", "values": {"sites": {"Ta": {"Vzz_1e21_V_per_m2": 7.48, "asymmetry": 0.54, "isotope": "181Ta", "quadrupole_coupling_size_MHz": 573, "highest_NQR_line_MHz": 119}, "Co": {"Vzz_1e21_V_per_m2": -6.75, "asymmetry": 0.23, "isotope": "59Co", "quadrupole_coupling_size_MHz": 68.6, "highest_NQR_line_MHz": 14.6}, "Au": {"Vzz_1e21_V_per_m2": -12.3, "asymmetry": 0.09, "Vzz_axis": "along c (along its bonds to Co and Ta)", "isotope": "197Au", "quadrupole_coupling_size_MHz": 163, "highest_NQR_line_MHz": 81.6}}}, "structure": {"cell": {"a": 3.257, "c": 8.584}, "sites": [["Ta", "2a", 0, 0, 0], ["Co", "2a", 0, 0, 0.3576], ["Au", "2a", 0, 0, 0.6837]], "relaxed_in": "r²SCAN", "starting_structure": "a calculated one from the Alexandria database"}, "ground_state": {"method": "r²SCAN", "program": "dft", "energy_above_hull_meV_per_atom": 43, "magnetic_order": "antiferromagnetic"}, "notes_on_the_results": {"notes": ["By Löwdin's projections in the DFT code, Au's d orbitals hold 9.49 electrons, and dxy + dx²−y² − (dxz + dyz)/2 − dz² is +0.08, with z along the axis of Vzz. These counts move charge from anions to cations, so they compare only between sites with like neighbours, and to about 0.03 electron. A positive imbalance makes Vzz more positive, but uneven p orbitals, which aren't counted, often outweigh it.", "The gradient at Au is less sure than the known error says. Those of linear gold(I) were 11 to 38% too small, and those of square-planar gold(III) up to 1.9 mm/s off, most of all where the measured one is near zero.", "At Ta and Co, a coarser mesh of k-points may change the gradient by up to a quarter, or by 0.04 × 10²¹ V/m² where it is small.", "The remaining notes are on the crystal's structure and ground state.", "In its magnetic order, a distortion strains the crystal by up to 2.1%, which is averaged out in the structure that is given."]}, "run_times": {"this_property": ["r²SCAN single point with electric field gradients (6 atoms, 4,500 k-points, spin-polarised): 91 s on 16 vCPUs (Intel Xeon).", "r²SCAN single point with electric field gradients on a coarser k-mesh as a check (6 atoms, 2,304 k-points, spin-polarised): 98 s on 16 vCPUs (Intel Xeon).", "r²SCAN single point (6 atoms, 972 k-points, spin-polarised): 27 s on 16 vCPUs (AMD EPYC).", "Together these used 58 vCPU-minutes."]}}